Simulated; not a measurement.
{"formula": "Mg2Ga", "space_group": "P-62c", "property": "optical response and colour of a metal", "method": {"name": "r²SCAN", "program": "dft", "known_error": "In our tests on 21 metals, its reflectance near 633 nm missed the measured one by 4 percentage points in the median, but by 19 to 28 in copper, TiN and AuAl₂, and in an earlier test by 38 in VN."}, "notes": ["The spectrum is that of independent particles, without local fields or spin–orbit coupling. The free electrons' damping isn't calculated, but taken as 0.1 eV. The transitions between bands are smeared by 0.1 eV, and their lifetimes, which would smooth peaks and dips, are left out.", "A reflectance is a flat surface's at normal incidence, and the colour is that of its mirror reflection in daylight. They and ε are means over polarisations. The film is free-standing and has that mean ε, and the sunlight is AM1.5G. The sphere is far smaller than the wavelength, and a value for a range is a mean over photon energy.", "The lowest plasmon is taken as the first energy at which ε₁ rises through zero with an ε₂ under 2, or under 5 if that zero is sharp. The strongest peak of energy loss can lie far higher. Over 8 eV ε₁ often grazes zero, so the plasmon can be many eV wide, and another zero could have counted. Its energy hasn't been tested against measurement."], "structure": {"cell": {"a": 7.718, "c": 6.869}, "sites": [["Mg", "6g", 0.2777, 0, 0], ["Mg", "6h", 0.0219, 0.6269, 0.25], ["Ga", "2b", 0, 0, 0.25], ["Ga", "4f", "1/3", "2/3", 0.5347]], "relaxed_in": "r²SCAN", "starting_structure": "a measured one from the Crystallography Open Database"}, "values": {"unscreened_plasma_energy_of_free_electrons_eV": 4.21, "least_unscreened_plasma_energy_over_polarisations_eV": 3.58, "polarisation_of_plasmon_and_onset": "along c", "lowest_plasmon_eV": 13.04, "interband_onset_eV": null, "reflectance_percent": {"450 nm": 79, "550 nm": 76, "633 nm": 75, "650 nm": 74}, "permittivity_at_633_nm": {"ε1": -21, "ε2": 46}, "interband_ε2": {"0.5 eV": 82, "0.75 eV": 84, "1 eV": 51, "1.25 eV": 44, "1.5 eV": 55, "2 eV": 43, "3 eV": 11, "5 eV": 2.0}, "plasmonic_quality_−ε1/ε2_at_633_nm": 0.46, "colour_CIELAB": {"L*": 90, "a*": 0, "b*": -2, "C*": 2}, "sunlight_absorbed_by_an_opaque_piece_percent": 26, "daylight_through_a_10_nm_film_percent": 9, "width_of_hyperbolic_range_eV": 0.0, "absorption_of_a_small_sphere_in_water_um2_per_um3": {"400 to 700 nm": 6.6, "700 to 1350 nm": 2.4}, "mean_interband_ε2_from_800_to_2500_nm": 62}, "ground_state": {"method": "r²SCAN", "program": "dft", "energy_above_hull_meV_per_atom": 0, "magnetic_order": "none"}, "notes_on_the_results": {"notes": ["The free electrons' plasma energy is 4.21 eV (3.6 across c and 5.2 along c). The plasmon is given for light polarised along c, where the crystal conducts best. With the transitions between bands, the lowest plasmon lies at 13.04 eV, where that polarisation's ε₁ rises through zero and ε₂, with the free electrons' part, is 0.10.", "Up to 8 eV, the mean ε₂ of the transitions between bands has a local peak of 57 at 1.6 eV. For light polarised along c, the ε₂ of the transitions between bands is already over 1 at 0.3 eV, the lowest energy that is looked at, so no onset is given. A clear window, in which it stays under 1 just above the plasmon, is looked for only where the plasmon lies under 5 eV.", "At 633 nm, depending on the polarisation, it reflects 74% across c and 77% along c, a contrast of 3 points.", "The absorption of a small sphere of it in water has no strong, clear peak between 0.5 and 5 eV, but rises to 91 μm² per μm³ by 5 eV. The sphere's plasmon needs ε₁ near −3.5 and a small ε₂.", "From 0.50 eV to 1.66 eV, ε₁ is negative for one polarisation and positive for another. But to count as hyperbolic it has to be larger in size than ε₂ in both, and no such range is 0.05 eV wide. Within that stretch it comes nearest at 1.36 eV, where ε is 23 + 49i across c and −26 + 45i along c."]}, "run_times": {"this_property": ["r²SCAN single point with independent-particle optics (18 atoms, 252 k-points, 102 empty bands): 47 min on 16 vCPUs (AMD EPYC)."]}}